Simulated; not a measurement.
{"material": "amorphous Hf₀.₆Ge₀.₄O₂ on GaN", "family": "amorphous insulators on GaN and silicon carbide", "design": {"channel": "GaN", "host": "Hf", "guest": "Ge", "share": 0.4, "nitrogen": 0}, "what": "one periodic stack of amorphous Hf₀.₆Ge₀.₄O₂ and GaN(0001), with two interfaces", "formula": "Ga120Hf22Ge15H18N120O83", "method": "Quenched from the melt with the learned potential PET-MAD, and partly relaxed in r²SCAN with the channel's inner planes held. The barriers use this stack's line-up, HSE06 edges for the channel, and dielectric-dependent PBE0 edges for the vibrating glass. The channel is two mirrored halves, whose backs are capped with hydrogen and face each other across a gap.", "check_against_measurements": {"summary": "Barriers for holes were compared with 18 photoemission values from three groups, mostly of simple oxides on GaN. A change of insulator within one group's values was 0.63 eV off, against 1.03 eV for predicting no change, but among the metal oxides alone it was hardly better than predicting no change. Barriers for electrons failed the same check (1.6 eV off, no better than no change), and oxynitrides, the interface's own dipole and the other properties are unchecked.", "properties": {"barrier for holes": {"bar": "missed, with an error in a change of 0.63 eV, where 0.5 was allowed and predicting no change gives 1.03", "least_change_taken_as_resolved": "0.65 eV"}}, "failed": {"barrier for electrons": "an error in a change of 1.63 eV, against a bar of 0.50 and 1.60 for predicting no change"}}, "known_limit": "Against 12 measured cases on GaN and SiC, ten of this method's conduction edges were within about 0.8 eV, as often high as low. MgO's was about 3 eV too low, and that of an oxide of Al and Ti 1.5 eV too high. So a change in the barrier for electrons between insulators was no better than predicting none.", "caveats": ["By our own rule, a cell is partly crystallised if its cations' strongest Bragg peak is over half a perfect crystal's. Glassy ones have 0.15 to 0.4 of it, and some lie between.", "The hybrid's gaps of these glasses can miss those of real films by about 2 eV either way. Silica's is 9.9 eV against a measured 8.9 (Afanas'ev and Stesmans, 2000), and MgO's barriers on GaN are 2.3 eV for holes and 0.1 for electrons, against a measured 1.2 and 2.8 (Supardan and colleagues, 2019)."], "against_photoemission": "This very pair wasn't compared. In the check's HfO₂ on GaN, the barrier for holes is 0.31 eV above the median of 2 series of measurements (whose values span 1.3 eV). This design may miss by another amount.", "quench_ps": 13.8, "partly_crystallised": false, "strongest_bragg_peak_of_the_cations": 0.304, "barriers_ev": {"electrons": 1.228, "holes": 1.859}, "r2scan_gap_at_one_k_point_ev": 1.871, "largest_force_left_ev_angstrom": 0.608, "structure_from_learned_potential": {"lattice_angstrom": [[9.567, 5.524, 0.0], [-9.567, 5.524, 0.0], [0.0, 0.0, 46.207]], "sites_fractional": [["Ga", 0.9975, 0.5023, 0.6103], ["Ga", 0.1686, 0.8321, 0.6057], ["Ga", 0.9999, 0.9998, 0.6042], ["Ga", 0.1669, 0.336, 0.6077], ["Ga", 0.3362, 0.6657, 0.6072], ["Ga", 0.3298, 0.1638, 0.6066], ["Ga", 0.4968, 0.4909, 0.61], ["Ga", 0.6652, 0.8304, 0.6045], ["Ga", 0.4973, 0.9955, 0.6048], ["Ga", 0.6588, 0.323, 0.6074], ["Ga", 0.8322, 0.6649, 0.6068], ["Ga", 0.8299, 0.1683, 0.6083], ["N", 0.1671, 0.6633, 0.5942], ["N", 0.3333, 0.9999, 0.5923], ["N", 0.1649, 0.1677, 0.5931], ["N", 0.3373, 0.5005, 0.5935], ["N", 0.4996, 0.8303, 0.5921], ["N", 0.4965, 0.3294, 0.5932], ["N", 0.6635, 0.6598, 0.5941], ["N", 0.8326, 0.0015, 0.5934], ["N", 0.6642, 0.1622, 0.5922], ["N", 0.8277, 0.4952, 0.595], ["N", 0.9984, 0.8298, 0.5927], ["N", 0.9977, 0.3358, 0.595], ["Ga", 0.1666, 0.6653, 0.5515], ["Ga", 0.3336, 0.0006, 0.5504], ["Ga", 0.1672, 0.1678, 0.5508], ["Ga", 0.3347, 0.5002, 0.5515], ["Ga", 0.4994, 0.8325, 0.5503], ["Ga", 0.4998, 0.3334, 0.5512], ["Ga", 0.6655, 0.6643, 0.5513], ["Ga", 0.8331, 0.0012, 0.5508], ["Ga", 0.6668, 0.1664, 0.5506], ["Ga", 0.8328, 0.4989, 0.5518], ["Ga", 0.9997, 0.8324, 0.5505], ["Ga", 0.9997, 0.334, 0.5521], ["N", 0.0, 0.5, 0.5372], ["N", 0.1667, 0.8333, 0.5372], ["N", 0.0, 0.0, 0.5372], ["N", 0.1667, 0.3333, 0.5372], ["N", 0.3333, 0.6667, 0.5372], ["N", 0.3333, 0.1667, 0.5372], ["N", 0.5, 0.5, 0.5372], ["N", 0.6667, 0.8333, 0.5372], ["N", 0.5, 0.0, 0.5372], ["N", 0.6667, 0.3333, 0.5372], ["N", 0.8333, 0.6667, 0.5372], ["N", 0.8333, 0.1667, 0.5372], ["Ga", 0.0, 0.5, 0.4948], ["Ga", 0.1667, 0.8333, 0.4948], ["Ga", 0.0, 0.0, 0.4948], ["Ga", 0.1667, 0.3333, 0.4948], ["Ga", 0.3333, 0.6667, 0.4948], ["Ga", 0.3333, 0.1667, 0.4948], ["Ga", 0.5, 0.5, 0.4948], ["Ga", 0.6667, 0.8333, 0.4948], ["Ga", 0.5, 0.0, 0.4948], ["Ga", 0.6667, 0.3333, 0.4948], ["Ga", 0.8333, 0.6667, 0.4948], ["Ga", 0.8333, 0.1667, 0.4948], ["N", 0.1667, 0.6667, 0.4809], ["N", 0.3333, 1.0, 0.4809], ["N", 0.1667, 0.1667, 0.4809], ["N", 0.3333, 0.5, 0.4809], ["N", 0.5, 0.8333, 0.4809], ["N", 0.5, 0.3333, 0.4809], ["N", 0.6667, 0.6667, 0.4809], ["N", 0.8333, 1.0, 0.4809], ["N", 0.6667, 0.1667, 0.4809], ["N", 0.8333, 0.5, 0.4809], ["N", 0.0, 0.8333, 0.4809], ["N", 1.0, 0.3333, 0.4809], ["Ga", 0.1667, 0.6667, 0.4386], ["Ga", 0.3333, 1.0, 0.4386], ["Ga", 0.1667, 0.1667, 0.4386], ["Ga", 0.3333, 0.5, 0.4386], ["Ga", 0.5, 0.8333, 0.4386], ["Ga", 0.5, 0.3333, 0.4386], ["Ga", 0.6667, 0.6667, 0.4386], ["Ga", 0.8333, 1.0, 0.4386], ["Ga", 0.6667, 0.1667, 0.4386], ["Ga", 0.8333, 0.5, 0.4386], ["Ga", 0.0, 0.8333, 0.4386], ["Ga", 1.0, 0.3333, 0.4386], ["N", 0.0, 0.5, 0.4247], ["N", 0.1667, 0.8333, 0.4247], ["N", 0.0, 0.0, 0.4247], ["N", 0.1667, 0.3333, 0.4247], ["N", 0.3333, 0.6667, 0.4247], ["N", 0.3333, 0.1667, 0.4247], ["N", 0.5, 0.5, 0.4247], ["N", 0.6667, 0.8333, 0.4247], ["N", 0.5, 0.0, 0.4247], ["N", 0.6667, 0.3333, 0.4247], ["N", 0.8333, 0.6667, 0.4247], ["N", 0.8333, 0.1667, 0.4247], ["Ga", 0.0, 0.5, 0.3824], ["Ga", 0.1667, 0.8333, 0.3824], ["Ga", 0.0, 0.0, 0.3824], ["Ga", 0.1667, 0.3333, 0.3824], ["Ga", 0.3333, 0.6667, 0.3824], ["Ga", 0.3333, 0.1667, 0.3824], ["Ga", 0.5, 0.5, 0.3824], ["Ga", 0.6667, 0.8333, 0.3824], ["Ga", 0.5, 0.0, 0.3824], ["Ga", 0.6667, 0.3333, 0.3824], ["Ga", 0.8333, 0.6667, 0.3824], ["Ga", 0.8333, 0.1667, 0.3824], ["N", 0.1667, 0.6667, 0.3685], ["N", 0.3333, 1.0, 0.3685], ["N", 0.1667, 0.1667, 0.3685], ["N", 0.3333, 0.5, 0.3685], ["N", 0.5, 0.8333, 0.3685], ["N", 0.5, 0.3333, 0.3685], ["N", 0.6667, 0.6667, 0.3685], ["N", 0.8333, 1.0, 0.3685], ["N", 0.6667, 0.1667, 0.3685], ["N", 0.8333, 0.5, 0.3685], ["N", 0.0, 0.8333, 0.3685], ["N", 1.0, 0.3333, 0.3685], ["H", 0.3333, 1.0, 0.3465], ["H", 0.1667, 0.1667, 0.3465], ["H", 0.3333, 0.5, 0.3465], ["H", 0.5, 0.8333, 0.3465], ["H", 0.6667, 0.6667, 0.3465], ["H", 0.6667, 0.1667, 0.3465], ["H", 0.8333, 0.5, 0.3465], ["H", 0.0, 0.8333, 0.3465], ["H", 1.0, 0.3333, 0.3465], ["Ga", 0.001, 0.5129, 0.9973], ["Ga", 0.1745, 0.8401, 0.0012], ["Ga", 0.0007, 0.9972, 0.9983], ["Ga", 0.1699, 0.336, 0.9979], ["Ga", 0.3389, 0.6727, 0.0027], ["Ga", 0.3359, 0.1702, 0.0003], ["Ga", 0.5075, 0.5063, 0.0004], ["Ga", 0.6723, 0.8379, 0.001], ["Ga", 0.5061, 0.0066, 0.9988], ["Ga", 0.67, 0.3325, 0.999], ["Ga", 0.8302, 0.6629, 0.0006], ["Ga", 0.8373, 0.169, 0.9999], ["N", 0.1721, 0.6706, 0.0133], ["N", 0.3401, 0.0066, 0.0142], ["N", 0.1658, 0.1677, 0.013], ["N", 0.338, 0.5048, 0.0129], ["N", 0.5029, 0.8388, 0.0136], ["N", 0.5049, 0.3382, 0.0136], ["N", 0.6691, 0.6694, 0.0149], ["N", 0.8387, 0.0024, 0.0142], ["N", 0.6696, 0.168, 0.0144], ["N", 0.8329, 0.4996, 0.0143], ["N", 0.001, 0.8293, 0.0138], ["N", 0.0061, 0.344, 0.0112], ["Ga", 0.1662, 0.6665, 0.0562], ["Ga", 0.3349, 0.0014, 0.0562], ["Ga", 0.166, 0.1663, 0.0555], ["Ga", 0.3338, 0.4998, 0.0561], ["Ga", 0.501, 0.8351, 0.0563], ["Ga", 0.5014, 0.3339, 0.0559], ["Ga", 0.6672, 0.6668, 0.0567], ["Ga", 0.8348, 0.0007, 0.056], ["Ga", 0.667, 0.167, 0.056], ["Ga", 0.8331, 0.4996, 0.056], ["Ga", 0.9996, 0.8328, 0.0559], ["Ga", 0.001, 0.3353, 0.0547], ["N", 0.0, 0.5, 0.0701], ["N", 0.1667, 0.8333, 0.0701], ["N", 0.0, 0.0, 0.0701], ["N", 0.1667, 0.3333, 0.0701], ["N", 0.3333, 0.6667, 0.0701], ["N", 0.3333, 0.1667, 0.0701], ["N", 0.5, 0.5, 0.0701], ["N", 0.6667, 0.8333, 0.0701], ["N", 0.5, 0.0, 0.0701], ["N", 0.6667, 0.3333, 0.0701], ["N", 0.8333, 0.6667, 0.0701], ["N", 0.8333, 0.1667, 0.0701], ["Ga", 0.0, 0.5, 0.1124], ["Ga", 0.1667, 0.8333, 0.1124], ["Ga", 0.0, 0.0, 0.1124], ["Ga", 0.1667, 0.3333, 0.1124], ["Ga", 0.3333, 0.6667, 0.1124], ["Ga", 0.3333, 0.1667, 0.1124], ["Ga", 0.5, 0.5, 0.1124], ["Ga", 0.6667, 0.8333, 0.1124], ["Ga", 0.5, 0.0, 0.1124], ["Ga", 0.6667, 0.3333, 0.1124], ["Ga", 0.8333, 0.6667, 0.1124], ["Ga", 0.8333, 0.1667, 0.1124], ["N", 0.1667, 0.6667, 0.1263], ["N", 0.3333, 1.0, 0.1263], ["N", 0.1667, 0.1667, 0.1263], ["N", 0.3333, 0.5, 0.1263], ["N", 0.5, 0.8333, 0.1263], ["N", 0.5, 0.3333, 0.1263], ["N", 0.6667, 0.6667, 0.1263], ["N", 0.8333, 1.0, 0.1263], ["N", 0.6667, 0.1667, 0.1263], ["N", 0.8333, 0.5, 0.1263], ["N", 0.0, 0.8333, 0.1263], ["N", 1.0, 0.3333, 0.1263], ["Ga", 0.1667, 0.6667, 0.1686], ["Ga", 0.3333, 1.0, 0.1686], ["Ga", 0.1667, 0.1667, 0.1686], ["Ga", 0.3333, 0.5, 0.1686], ["Ga", 0.5, 0.8333, 0.1686], ["Ga", 0.5, 0.3333, 0.1686], ["Ga", 0.6667, 0.6667, 0.1686], ["Ga", 0.8333, 1.0, 0.1686], ["Ga", 0.6667, 0.1667, 0.1686], ["Ga", 0.8333, 0.5, 0.1686], ["Ga", 0.0, 0.8333, 0.1686], ["Ga", 1.0, 0.3333, 0.1686], ["N", 0.0, 0.5, 0.1825], ["N", 0.1667, 0.8333, 0.1825], ["N", 0.0, 0.0, 0.1825], ["N", 0.1667, 0.3333, 0.1825], ["N", 0.3333, 0.6667, 0.1825], ["N", 0.3333, 0.1667, 0.1825], ["N", 0.5, 0.5, 0.1825], ["N", 0.6667, 0.8333, 0.1825], ["N", 0.5, 0.0, 0.1825], ["N", 0.6667, 0.3333, 0.1825], ["N", 0.8333, 0.6667, 0.1825], ["N", 0.8333, 0.1667, 0.1825], ["Ga", 0.0, 0.5, 0.2248], ["Ga", 0.1667, 0.8333, 0.2248], ["Ga", 0.0, 0.0, 0.2248], ["Ga", 0.1667, 0.3333, 0.2248], ["Ga", 0.3333, 0.6667, 0.2248], ["Ga", 0.3333, 0.1667, 0.2248], ["Ga", 0.5, 0.5, 0.2248], ["Ga", 0.6667, 0.8333, 0.2248], ["Ga", 0.5, 0.0, 0.2248], ["Ga", 0.6667, 0.3333, 0.2248], ["Ga", 0.8333, 0.6667, 0.2248], ["Ga", 0.8333, 0.1667, 0.2248], ["N", 0.1667, 0.6667, 0.2387], ["N", 0.3333, 1.0, 0.2387], ["N", 0.1667, 0.1667, 0.2387], ["N", 0.3333, 0.5, 0.2387], ["N", 0.5, 0.8333, 0.2387], ["N", 0.5, 0.3333, 0.2387], ["N", 0.6667, 0.6667, 0.2387], ["N", 0.8333, 1.0, 0.2387], ["N", 0.6667, 0.1667, 0.2387], ["N", 0.8333, 0.5, 0.2387], ["N", 0.0, 0.8333, 0.2387], ["N", 1.0, 0.3333, 0.2387], ["H", 0.3333, 1.0, 0.2608], ["H", 0.1667, 0.1667, 0.2608], ["H", 0.3333, 0.5, 0.2608], ["H", 0.5, 0.8333, 0.2608], ["H", 0.6667, 0.6667, 0.2608], ["H", 0.6667, 0.1667, 0.2608], ["H", 0.8333, 0.5, 0.2608], ["H", 0.0, 0.8333, 0.2608], ["H", 1.0, 0.3333, 0.2608], ["O", 0.6756, 0.454, 0.9029], ["O", 0.2464, 0.9283, 0.7518], ["O", 0.3761, 0.6793, 0.6473], ["Hf", 0.4982, 0.7803, 0.7345], ["Ge", 0.4612, 0.5646, 0.7845], ["Hf", 0.3478, 0.9335, 0.9302], ["O", 0.6351, 0.7873, 0.8501], ["O", 0.567, 0.358, 0.7221], ["Hf", 0.2372, 0.707, 0.7913], ["O", 0.1833, 0.8566, 0.6447], ["O", 0.3551, 0.1976, 0.961], ["O", 0.5533, 0.984, 0.746], ["Ge", 0.6608, 0.9164, 0.8255], ["Ge", 0.51, 0.2984, 0.8988], ["O", 0.9934, 0.9514, 0.9604], ["O", 0.4044, 0.8547, 0.8934], ["O", 0.6099, 0.2641, 0.6453], ["Hf", 0.8201, 0.6465, 0.7982], ["O", 0.825, 0.0495, 0.8445], ["O", 0.5282, 0.3432, 0.8604], ["O", 0.8013, 0.7832, 0.9168], ["O", 0.9443, 0.6557, 0.9046], ["O", 0.3052, 0.9, 0.8063], ["O", 0.7419, 0.4602, 0.8161], ["Hf", 0.3601, 0.8785, 0.8497], ["O", 0.8678, 0.848, 0.8056], ["O", 0.6835, 0.2464, 0.848], ["Ge", 0.3519, 0.341, 0.9464], ["Ge", 0.856, 0.9161, 0.7325], ["Ge", 0.1152, 0.5, 0.7311], ["O", 0.213, 0.6739, 0.7463], ["O", 0.1915, 0.3709, 0.6458], ["O", 0.1186, 0.1391, 0.7982], ["Hf", 0.8338, 0.4793, 0.9323], ["O", 0.5055, 0.1489, 0.9129], ["O", 0.8247, 0.1491, 0.9616], ["Hf", 0.4112, 0.0155, 0.723], ["Hf", 0.1582, 0.5387, 0.852], ["Ge", 0.8277, 0.8502, 0.6607], ["O", 0.6806, 0.8004, 0.7387], ["O", 0.1957, 0.8679, 0.9616], ["O", 0.2138, 0.3579, 0.9587], ["Hf", 0.9857, 0.0026, 0.8288], ["O", 0.8138, 0.5895, 0.7522], ["Ge", 0.7622, 0.4381, 0.7297], ["O", 0.6249, 0.6133, 0.7953], ["O", 0.1301, 0.95, 0.8329], ["O", 0.9723, 0.5277, 0.7256], ["O", 0.9919, 0.5861, 0.9611], ["O", 0.3312, 0.6942, 0.8306], ["O", 0.8935, 0.9063, 0.6949], ["O", 0.162, 0.9065, 0.9089], ["O", 0.6745, 0.8212, 0.645], ["Hf", 0.1513, 0.9699, 0.6698], ["O", 0.3768, 0.3308, 0.9095], ["O", 0.5114, 0.0188, 0.9587], ["O", 0.1142, 0.5135, 0.8062], ["Hf", 0.0078, 0.805, 0.9407], ["O", 0.6465, 0.9691, 0.6861], ["O", 0.6965, 0.9584, 0.7898], ["O", 0.3057, 0.0815, 0.6976], ["O", 0.3233, 0.4345, 0.8031], ["O", 0.7503, 0.2864, 0.7449], ["Hf", 0.7714, 0.4748, 0.8582], ["O", 0.3069, 0.149, 0.6468], ["Ge", 0.5073, 0.1972, 0.8395], ["Hf", 0.8647, 0.2493, 0.8392], ["Hf", 0.0416, 0.7379, 0.7429], ["Ge", 0.9263, 0.6161, 0.6733], ["O", 0.3339, 0.7393, 0.9422], ["O", 0.2652, 0.5594, 0.8883], ["O", 0.7761, 0.4923, 0.6919], ["O", 0.4827, 0.6876, 0.6948], ["O", 0.4246, 0.7026, 0.7756], ["Hf", 0.7568, 0.123, 0.7625], ["Hf", 0.0385, 0.8092, 0.8718], ["O", 0.0393, 0.7055, 0.7855], ["O", 0.4403, 0.1867, 0.8053], ["O", 0.1525, 0.723, 0.8591], ["O", 0.8728, 0.6748, 0.8465], ["O", 0.8347, 0.3262, 0.9124], ["Ge", 0.6491, 0.1149, 0.6652], ["O", 0.8433, 0.6968, 0.6498], ["O", 0.1013, 0.3721, 0.7545], ["O", 0.0746, 0.317, 0.8414], ["O", 0.4368, 0.5096, 0.7473], ["O", 0.3826, 0.0635, 0.8604], ["O", 0.4842, 0.4504, 0.6502], ["O", 0.9454, 0.9347, 0.8721], ["O", 0.8792, 0.0813, 0.7395], ["Hf", 0.4717, 0.2744, 0.6741], ["O", 0.8094, 0.1808, 0.6477], ["O", 0.7928, 0.6466, 0.9594], ["O", 0.5096, 0.5093, 0.9581], ["O", 0.9915, 0.9807, 0.6451], ["O", 0.8843, 0.2371, 0.7973], ["Ge", 0.4889, 0.8253, 0.6711], ["O", 0.6988, 0.3302, 0.9599], ["Hf", 0.1198, 0.3309, 0.7957], ["Hf", 0.2541, 0.0494, 0.79], ["Ge", 0.3859, 0.6955, 0.9098], ["O", 0.3843, 0.8504, 0.7017], ["O", 0.0401, 0.7672, 0.6945], ["Ge", 0.4115, 0.3482, 0.7353], ["O", 0.9402, 0.4469, 0.8573], ["O", 0.5501, 0.6994, 0.91], ["O", 0.9783, 0.8804, 0.7471], ["O", 0.5544, 0.9821, 0.8352], ["O", 0.5031, 0.9708, 0.6451], ["O", 0.3516, 0.3458, 0.6992], ["O", 0.7181, 0.0222, 0.9041], ["Ge", 0.6588, 0.6884, 0.9416], ["Hf", 0.7011, 0.1489, 0.9326], ["O", 0.3259, 0.1983, 0.7556], ["Hf", 0.3299, 0.4902, 0.6735], ["Hf", 0.7468, 0.88, 0.8865], ["O", 0.9914, 0.5464, 0.6489], ["O", 0.6381, 0.8042, 0.963], ["O", 0.5648, 0.1582, 0.6931], ["O", 0.1909, 0.4947, 0.6995]]}, "structure_after_r2scan": {"lattice_angstrom": [[9.567, 5.524, 0.0], [-9.567, 5.524, 0.0], [0.0, 0.0, 46.207]], "sites_fractional": [["Ga", 0.9945, 0.5024, 0.6113], ["Ga", 0.1671, 0.8319, 0.6062], ["Ga", 0.9996, 0.0004, 0.6048], ["Ga", 0.1645, 0.3354, 0.6086], ["Ga", 0.3331, 0.6653, 0.608], ["Ga", 0.3299, 0.1648, 0.6068], ["Ga", 0.4941, 0.4911, 0.6106], ["Ga", 0.6653, 0.8306, 0.6058], ["Ga", 0.4957, 0.9954, 0.6063], ["Ga", 0.6582, 0.3277, 0.6068], ["Ga", 0.8309, 0.665, 0.6073], ["Ga", 0.8261, 0.1661, 0.6095], ["N", 0.1643, 0.6625, 0.5946], ["N", 0.3325, 0.9994, 0.5927], ["N", 0.1641, 0.1681, 0.5934], ["N", 0.3344, 0.5007, 0.5941], ["N", 0.4987, 0.8304, 0.5932], ["N", 0.4939, 0.3309, 0.5928], ["N", 0.6622, 0.66, 0.5945], ["N", 0.832, 0.0019, 0.5938], ["N", 0.6619, 0.1625, 0.5932], ["N", 0.8284, 0.4978, 0.5946], ["N", 0.9976, 0.8303, 0.593], ["N", 0.994, 0.3345, 0.596], ["Ga", 0.1662, 0.6651, 0.5518], ["Ga", 0.3338, 0.0006, 0.5508], ["Ga", 0.1671, 0.168, 0.5511], ["Ga", 0.3343, 0.5003, 0.5518], ["Ga", 0.4993, 0.8326, 0.5509], ["Ga", 0.4991, 0.3337, 0.5511], ["Ga", 0.6653, 0.6644, 0.5516], ["Ga", 0.8331, 0.0013, 0.5512], ["Ga", 0.6663, 0.1661, 0.5512], ["Ga", 0.8332, 0.4996, 0.5517], ["Ga", 0.9996, 0.8325, 0.5507], ["Ga", 0.999, 0.3339, 0.5526], ["N", 0.0, 0.5, 0.5372], ["N", 0.1667, 0.8333, 0.5372], ["N", 0.0, 0.0, 0.5372], ["N", 0.1667, 0.3333, 0.5372], ["N", 0.3333, 0.6667, 0.5372], ["N", 0.3333, 0.1667, 0.5372], ["N", 0.5, 0.5, 0.5372], ["N", 0.6667, 0.8333, 0.5372], ["N", 0.5, 0.0, 0.5372], ["N", 0.6667, 0.3333, 0.5372], ["N", 0.8333, 0.6667, 0.5372], ["N", 0.8333, 0.1667, 0.5372], ["Ga", 0.0, 0.5, 0.4948], ["Ga", 0.1667, 0.8333, 0.4948], ["Ga", 0.0, 0.0, 0.4948], ["Ga", 0.1667, 0.3333, 0.4948], ["Ga", 0.3333, 0.6667, 0.4948], ["Ga", 0.3333, 0.1667, 0.4948], ["Ga", 0.5, 0.5, 0.4948], ["Ga", 0.6667, 0.8333, 0.4948], ["Ga", 0.5, 0.0, 0.4948], ["Ga", 0.6667, 0.3333, 0.4948], ["Ga", 0.8333, 0.6667, 0.4948], ["Ga", 0.8333, 0.1667, 0.4948], ["N", 0.1667, 0.6667, 0.4809], ["N", 0.3333, 1.0, 0.4809], ["N", 0.1667, 0.1667, 0.4809], ["N", 0.3333, 0.5, 0.4809], ["N", 0.5, 0.8333, 0.4809], ["N", 0.5, 0.3333, 0.4809], ["N", 0.6667, 0.6667, 0.4809], ["N", 0.8333, 1.0, 0.4809], ["N", 0.6667, 0.1667, 0.4809], ["N", 0.8333, 0.5, 0.4809], ["N", 0.0, 0.8333, 0.4809], ["N", 1.0, 0.3333, 0.4809], ["Ga", 0.1667, 0.6667, 0.4386], ["Ga", 0.3333, 1.0, 0.4386], ["Ga", 0.1667, 0.1667, 0.4386], ["Ga", 0.3333, 0.5, 0.4386], ["Ga", 0.5, 0.8333, 0.4386], ["Ga", 0.5, 0.3333, 0.4386], ["Ga", 0.6667, 0.6667, 0.4386], ["Ga", 0.8333, 1.0, 0.4386], ["Ga", 0.6667, 0.1667, 0.4386], ["Ga", 0.8333, 0.5, 0.4386], ["Ga", 0.0, 0.8333, 0.4386], ["Ga", 1.0, 0.3333, 0.4386], ["N", 0.0, 0.5, 0.4247], ["N", 0.1667, 0.8333, 0.4247], ["N", 0.0, 0.0, 0.4247], ["N", 0.1667, 0.3333, 0.4247], ["N", 0.3333, 0.6667, 0.4247], ["N", 0.3333, 0.1667, 0.4247], ["N", 0.5, 0.5, 0.4247], ["N", 0.6667, 0.8333, 0.4247], ["N", 0.5, 0.0, 0.4247], ["N", 0.6667, 0.3333, 0.4247], ["N", 0.8333, 0.6667, 0.4247], ["N", 0.8333, 0.1667, 0.4247], ["Ga", 0.0, 0.5, 0.3824], ["Ga", 0.1667, 0.8333, 0.3824], ["Ga", 0.0, 0.0, 0.3824], ["Ga", 0.1667, 0.3333, 0.3824], ["Ga", 0.3333, 0.6667, 0.3824], ["Ga", 0.3333, 0.1667, 0.3824], ["Ga", 0.5, 0.5, 0.3824], ["Ga", 0.6667, 0.8333, 0.3824], ["Ga", 0.5, 0.0, 0.3824], ["Ga", 0.6667, 0.3333, 0.3824], ["Ga", 0.8333, 0.6667, 0.3824], ["Ga", 0.8333, 0.1667, 0.3824], ["N", 0.1667, 0.6667, 0.3685], ["N", 0.3333, 1.0, 0.3685], ["N", 0.1667, 0.1667, 0.3685], ["N", 0.3333, 0.5, 0.3685], ["N", 0.5, 0.8333, 0.3685], ["N", 0.5, 0.3333, 0.3685], ["N", 0.6667, 0.6667, 0.3685], ["N", 0.8333, 1.0, 0.3685], ["N", 0.6667, 0.1667, 0.3685], ["N", 0.8333, 0.5, 0.3685], ["N", 0.0, 0.8333, 0.3685], ["N", 1.0, 0.3333, 0.3685], ["H", 0.3333, 1.0, 0.3465], ["H", 0.1667, 0.1667, 0.3465], ["H", 0.3333, 0.5, 0.3465], ["H", 0.5, 0.8333, 0.3465], ["H", 0.6667, 0.6667, 0.3465], ["H", 0.6667, 0.1667, 0.3465], ["H", 0.8333, 0.5, 0.3465], ["H", 0.0, 0.8333, 0.3465], ["H", 1.0, 0.3333, 0.3465], ["Ga", 0.0043, 0.5038, 0.9984], ["Ga", 0.1705, 0.8359, 0.9995], ["Ga", 0.0004, 0.0014, 0.9995], ["Ga", 0.1728, 0.3367, 0.999], ["Ga", 0.3378, 0.6716, 0.996], ["Ga", 0.3354, 0.1675, 0.0003], ["Ga", 0.5073, 0.5066, 0.0015], ["Ga", 0.67, 0.836, 0.0024], ["Ga", 0.5047, 0.0039, 0.9988], ["Ga", 0.6723, 0.3353, 0.998], ["Ga", 0.8361, 0.6651, 0.0003], ["Ga", 0.8359, 0.1678, 0.9999], ["N", 0.1726, 0.6701, 0.0125], ["N", 0.3368, 0.0026, 0.0133], ["N", 0.1688, 0.1683, 0.0135], ["N", 0.3392, 0.5072, 0.0127], ["N", 0.4997, 0.836, 0.0132], ["N", 0.5043, 0.3366, 0.0128], ["N", 0.6724, 0.6683, 0.0148], ["N", 0.8368, 0.0025, 0.0146], ["N", 0.6683, 0.1692, 0.0138], ["N", 0.8361, 0.5, 0.0139], ["N", 0.0025, 0.8334, 0.0135], ["N", 0.0062, 0.337, 0.0124], ["Ga", 0.1678, 0.6671, 0.0551], ["Ga", 0.334, 0.0001, 0.0558], ["Ga", 0.1667, 0.1669, 0.0558], ["Ga", 0.3338, 0.5018, 0.0555], ["Ga", 0.4986, 0.8335, 0.0556], ["Ga", 0.5013, 0.3336, 0.0557], ["Ga", 0.6678, 0.6667, 0.0567], ["Ga", 0.8343, 0.0009, 0.0564], ["Ga", 0.6665, 0.1669, 0.0557], ["Ga", 0.8335, 0.4996, 0.0558], ["Ga", 0.0003, 0.8331, 0.0558], ["Ga", 0.0009, 0.3341, 0.0553], ["N", 0.0, 0.5, 0.0701], ["N", 0.1667, 0.8333, 0.0701], ["N", 0.0, 0.0, 0.0701], ["N", 0.1667, 0.3333, 0.0701], ["N", 0.3333, 0.6667, 0.0701], ["N", 0.3333, 0.1667, 0.0701], ["N", 0.5, 0.5, 0.0701], ["N", 0.6667, 0.8333, 0.0701], ["N", 0.5, 0.0, 0.0701], ["N", 0.6667, 0.3333, 0.0701], ["N", 0.8333, 0.6667, 0.0701], ["N", 0.8333, 0.1667, 0.0701], ["Ga", 0.0, 0.5, 0.1124], ["Ga", 0.1667, 0.8333, 0.1124], ["Ga", 0.0, 0.0, 0.1124], ["Ga", 0.1667, 0.3333, 0.1124], ["Ga", 0.3333, 0.6667, 0.1124], ["Ga", 0.3333, 0.1667, 0.1124], ["Ga", 0.5, 0.5, 0.1124], ["Ga", 0.6667, 0.8333, 0.1124], ["Ga", 0.5, 0.0, 0.1124], ["Ga", 0.6667, 0.3333, 0.1124], ["Ga", 0.8333, 0.6667, 0.1124], ["Ga", 0.8333, 0.1667, 0.1124], ["N", 0.1667, 0.6667, 0.1263], ["N", 0.3333, 1.0, 0.1263], ["N", 0.1667, 0.1667, 0.1263], ["N", 0.3333, 0.5, 0.1263], ["N", 0.5, 0.8333, 0.1263], ["N", 0.5, 0.3333, 0.1263], ["N", 0.6667, 0.6667, 0.1263], ["N", 0.8333, 1.0, 0.1263], ["N", 0.6667, 0.1667, 0.1263], ["N", 0.8333, 0.5, 0.1263], ["N", 0.0, 0.8333, 0.1263], ["N", 1.0, 0.3333, 0.1263], ["Ga", 0.1667, 0.6667, 0.1686], ["Ga", 0.3333, 1.0, 0.1686], ["Ga", 0.1667, 0.1667, 0.1686], ["Ga", 0.3333, 0.5, 0.1686], ["Ga", 0.5, 0.8333, 0.1686], ["Ga", 0.5, 0.3333, 0.1686], ["Ga", 0.6667, 0.6667, 0.1686], ["Ga", 0.8333, 1.0, 0.1686], ["Ga", 0.6667, 0.1667, 0.1686], ["Ga", 0.8333, 0.5, 0.1686], ["Ga", 0.0, 0.8333, 0.1686], ["Ga", 1.0, 0.3333, 0.1686], ["N", 0.0, 0.5, 0.1825], ["N", 0.1667, 0.8333, 0.1825], ["N", 0.0, 0.0, 0.1825], ["N", 0.1667, 0.3333, 0.1825], ["N", 0.3333, 0.6667, 0.1825], ["N", 0.3333, 0.1667, 0.1825], ["N", 0.5, 0.5, 0.1825], ["N", 0.6667, 0.8333, 0.1825], ["N", 0.5, 0.0, 0.1825], ["N", 0.6667, 0.3333, 0.1825], ["N", 0.8333, 0.6667, 0.1825], ["N", 0.8333, 0.1667, 0.1825], ["Ga", 0.0, 0.5, 0.2248], ["Ga", 0.1667, 0.8333, 0.2248], ["Ga", 0.0, 0.0, 0.2248], ["Ga", 0.1667, 0.3333, 0.2248], ["Ga", 0.3333, 0.6667, 0.2248], ["Ga", 0.3333, 0.1667, 0.2248], ["Ga", 0.5, 0.5, 0.2248], ["Ga", 0.6667, 0.8333, 0.2248], ["Ga", 0.5, 0.0, 0.2248], ["Ga", 0.6667, 0.3333, 0.2248], ["Ga", 0.8333, 0.6667, 0.2248], ["Ga", 0.8333, 0.1667, 0.2248], ["N", 0.1667, 0.6667, 0.2387], ["N", 0.3333, 1.0, 0.2387], ["N", 0.1667, 0.1667, 0.2387], ["N", 0.3333, 0.5, 0.2387], ["N", 0.5, 0.8333, 0.2387], ["N", 0.5, 0.3333, 0.2387], ["N", 0.6667, 0.6667, 0.2387], ["N", 0.8333, 1.0, 0.2387], ["N", 0.6667, 0.1667, 0.2387], ["N", 0.8333, 0.5, 0.2387], ["N", 0.0, 0.8333, 0.2387], ["N", 1.0, 0.3333, 0.2387], ["H", 0.3333, 1.0, 0.2608], ["H", 0.1667, 0.1667, 0.2608], ["H", 0.3333, 0.5, 0.2608], ["H", 0.5, 0.8333, 0.2608], ["H", 0.6667, 0.6667, 0.2608], ["H", 0.6667, 0.1667, 0.2608], ["H", 0.8333, 0.5, 0.2608], ["H", 0.0, 0.8333, 0.2608], ["H", 1.0, 0.3333, 0.2608], ["O", 0.686, 0.4732, 0.8992], ["O", 0.2382, 0.915, 0.7546], ["O", 0.3566, 0.6735, 0.6488], ["Hf", 0.5044, 0.8065, 0.7341], ["Ge", 0.4554, 0.5732, 0.7851], ["Hf", 0.3406, 0.9839, 0.9303], ["O", 0.6626, 0.7623, 0.8543], ["O", 0.5633, 0.3265, 0.7255], ["Hf", 0.2259, 0.6988, 0.7929], ["O", 0.1853, 0.851, 0.6454], ["O", 0.3476, 0.1841, 0.9592], ["O", 0.5531, 0.0043, 0.7472], ["Ge", 0.6691, 0.8471, 0.8205], ["Ge", 0.5195, 0.3236, 0.8981], ["O", 0.9934, 0.9815, 0.9605], ["O", 0.3722, 0.846, 0.9047], ["O", 0.6146, 0.2936, 0.6447], ["Hf", 0.8317, 0.6714, 0.8001], ["O", 0.837, 0.0527, 0.8519], ["O", 0.5191, 0.3357, 0.8595], ["O", 0.7875, 0.787, 0.9181], ["O", 0.9571, 0.6741, 0.9055], ["O", 0.3108, 0.8901, 0.8107], ["O", 0.7164, 0.4834, 0.8147], ["Hf", 0.3824, 0.8605, 0.8522], ["O", 0.8586, 0.8715, 0.8129], ["O", 0.6795, 0.2474, 0.8413], ["Ge", 0.3546, 0.3399, 0.9468], ["Ge", 0.8507, 0.9128, 0.7331], ["Ge", 0.0974, 0.4865, 0.7318], ["O", 0.1793, 0.6558, 0.7488], ["O", 0.1845, 0.3639, 0.647], ["O", 0.1229, 0.1393, 0.8], ["Hf", 0.8493, 0.4917, 0.933], ["O", 0.5032, 0.1692, 0.9123], ["O", 0.8155, 0.1533, 0.9615], ["Hf", 0.4085, 0.0475, 0.7284], ["Hf", 0.1537, 0.5315, 0.8545], ["Ge", 0.8322, 0.8496, 0.6615], ["O", 0.6737, 0.7963, 0.7375], ["O", 0.1753, 0.8639, 0.9591], ["O", 0.2148, 0.3495, 0.9596], ["Hf", 0.0003, 0.0312, 0.8351], ["O", 0.8139, 0.586, 0.7547], ["Ge", 0.7601, 0.4333, 0.7316], ["O", 0.6203, 0.6777, 0.8003], ["O", 0.1301, 0.9533, 0.8339], ["O", 0.9591, 0.5199, 0.7229], ["O", 0.996, 0.5248, 0.9597], ["O", 0.3248, 0.671, 0.8311], ["O", 0.8953, 0.9093, 0.6959], ["O", 0.1619, 0.9402, 0.9073], ["O", 0.6834, 0.8279, 0.6458], ["Hf", 0.1553, 0.9674, 0.6702], ["O", 0.3802, 0.3441, 0.9095], ["O", 0.4975, 0.0191, 0.9583], ["O", 0.1026, 0.5059, 0.8075], ["Hf", 0.9943, 0.8402, 0.937], ["O", 0.6201, 0.9393, 0.6898], ["O", 0.6863, 0.9518, 0.7898], ["O", 0.3056, 0.0851, 0.6976], ["O", 0.3214, 0.4373, 0.8032], ["O", 0.7637, 0.2934, 0.7488], ["Hf", 0.7676, 0.4763, 0.8556], ["O", 0.3105, 0.1481, 0.6469], ["Ge", 0.498, 0.1886, 0.8395], ["Hf", 0.8578, 0.2367, 0.842], ["Hf", 0.0324, 0.7304, 0.743], ["Ge", 0.9148, 0.6081, 0.675], ["O", 0.325, 0.6804, 0.9557], ["O", 0.2473, 0.5645, 0.8932], ["O", 0.7591, 0.4958, 0.6941], ["O", 0.4445, 0.6799, 0.6984], ["O", 0.4055, 0.6949, 0.7717], ["Hf", 0.7573, 0.1208, 0.7651], ["Hf", 0.052, 0.8125, 0.8715], ["O", 0.0367, 0.7217, 0.7884], ["O", 0.421, 0.1732, 0.8065], ["O", 0.1629, 0.7218, 0.8599], ["O", 0.8909, 0.6774, 0.8448], ["O", 0.8203, 0.3273, 0.9102], ["Ge", 0.6451, 0.0897, 0.6693], ["O", 0.8422, 0.6944, 0.6504], ["O", 0.0928, 0.3653, 0.7561], ["O", 0.0736, 0.3077, 0.8431], ["O", 0.4726, 0.5008, 0.7527], ["O", 0.402, 0.0456, 0.8611], ["O", 0.4755, 0.4543, 0.6506], ["O", 0.955, 0.9348, 0.8757], ["O", 0.8737, 0.0778, 0.74], ["Hf", 0.4793, 0.2806, 0.6732], ["O", 0.7971, 0.1614, 0.6494], ["O", 0.8252, 0.6595, 0.9591], ["O", 0.517, 0.5076, 0.9582], ["O", 0.9973, 0.9788, 0.6458], ["O", 0.8858, 0.223, 0.8003], ["Ge", 0.4435, 0.8152, 0.6747], ["O", 0.6905, 0.3396, 0.9581], ["Hf", 0.1158, 0.3276, 0.7971], ["Hf", 0.2371, 0.0237, 0.7935], ["Ge", 0.3607, 0.6863, 0.919], ["O", 0.3679, 0.8633, 0.7052], ["O", 0.0326, 0.7634, 0.6956], ["Ge", 0.4171, 0.3391, 0.7374], ["O", 0.9327, 0.4424, 0.856], ["O", 0.5252, 0.6934, 0.9123], ["O", 0.9612, 0.8686, 0.7509], ["O", 0.5675, 0.9152, 0.839], ["O", 0.4948, 0.9661, 0.6471], ["O", 0.3666, 0.3572, 0.7017], ["O", 0.6942, 0.0183, 0.9049], ["Ge", 0.6378, 0.6879, 0.9405], ["Hf", 0.6935, 0.155, 0.9327], ["O", 0.3328, 0.1741, 0.7537], ["Hf", 0.3194, 0.4838, 0.6753], ["Hf", 0.7499, 0.8939, 0.8861], ["O", 0.9781, 0.537, 0.6503], ["O", 0.6417, 0.8071, 0.9642], ["O", 0.5682, 0.1575, 0.6922], ["O", 0.1691, 0.4708, 0.7006]]}, "definitions": "The barrier for holes is the channel's valence edge less the insulator's, and that for electrons is the insulator's conduction edge less the channel's. By our own rule, the glass's valence edge passes over one filled level for every 20 anions, which in oxides usually puts it 0.2 to 0.7 eV under the highest, and with nitrogen can put it further. Its conduction edge passes over up to as many empty levels that are spread over fewer than ten atoms.", "run_times": ["r²SCAN and HSE06 on the channel's crystal (4 atoms): 11 s on 16 vCPUs (Intel Xeon).", "melt, quench and vibrations of the glass with PET-MAD, 6 runs (105 atoms): 2,201 to 2,334 s each on 4 vCPUs (AMD EPYC).", "r²SCAN relaxation of the glass in the DFT code, 6 runs (105 atoms): 218 to 777 s each on 16 vCPUs (AMD EPYC, Intel Xeon).", "levels of the glass in the DFT code, once with HSE06 and twice with dielectric-dependent PBE0, 6 runs (105 atoms): 454 to 1,635 s each on 16 vCPUs (AMD EPYC, Intel Xeon).", "melt and quench of the insulator on the channel with PET-MAD, 10 runs (288 atoms): 1,065 to 1,591 s each on 16 vCPUs (AMD EPYC).", "r²SCAN relaxation of the stack in the DFT code, 10 runs (378 atoms): 314 to 1,079 s each on 16 vCPUs (AMD EPYC, Intel Xeon)."]}